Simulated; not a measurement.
{"material": "amorphous Si₈₂Mg₁₈ oxide", "family": "silicate glasses and oxynitrides", "design": {"base": "Si", "second": "Mg", "second_percent": 18, "third": null, "third_percent": 0, "fourth": null, "fourth_percent": 0, "nitrogen": 0}, "nominal_atomic_percent": {"Mg": 6.38, "O": 64.54, "Si": 29.08}, "method": "One cell of this glass, which learned potentials quenched from the melt and DFT then relaxed. One cell's values scatter about the glass's. Springs kept the hot anions from pairing. So fast a quench leaves more disorder than a real glass has, and the composition may really crystallise or unmix. VASP then calculated the cells in r²SCAN+rVV10 at one k-point, without spin. A learned potential proposes how the ions follow a strain or a field, and directions in which it slides are pinned. That can leave one cell's modulus a fifth too high. The moduli are Voigt's averages, an upper bound. Neighbours are counted within 1.32 times the cation's usual distance to its three nearest anions, and their means are over the cations. The mean bond length averages each kind of bond's median. The formation energy is from the elements' crystals and molecules, with no correction. The electrons' responses are plain r²SCAN's. The spectrum is of independent electrons on a finer mesh, with the empty bands raised by HSE06's shift. Tauc's line is fitted where α is 30,000 to 200,000 per cm, and no gap is given where it ends well below the cells' lowest transitions. The index is at 633 nm, from ε∞ in a finite field, with that spectrum's dispersion.", "check_against_measurements": {"summary": "Against measurements on dense films and bulk glasses of oxides and oxynitrides, this method's mean error, and its root-mean-square error in a change, were: density 1% low and 5% (45 cases); Young's modulus 18% low and 21% (29 cases); index 1% high and 3% (34 cases); dielectric constant κ 3% low and 37% (76 cases); Tauc gap 13% low and 23% (31 cases, and 1 with no value). Over amorphous materials of all sorts, they were 1% high and 2% for 50 bond lengths, and 1% high and 13% for 53 coordination numbers. No formation energy or thermal conductivity was compared.", "properties": {"density": {"bar": "met", "least_change_taken_as_resolved": "12%"}, "Young's modulus": {"bar": "missed, with an error in a change of 21% (23% among films), against a bar of 11% and 64% for predicting no change", "least_change_taken_as_resolved": "26%"}, "refractive index": {"bar": "missed, with an error in a change of 4.1% among films, against a bar of 3.5% and 19% for predicting no change", "least_change_taken_as_resolved": "7%"}, "dielectric constant κ": {"bar": "missed, with an error in a change of 37% (45% among films), against a bar of 15% and 90% for predicting no change", "least_change_taken_as_resolved": "57%"}, "Tauc gap": {"bar": "missed, with an error in a change of 23%, against a bar of 9% and 39% for predicting no change", "least_change_taken_as_resolved": "26%"}, "mean bond length": {"bar": "missed, with an error in a change of 2.7% among films, against a bar of 2% and 22% for predicting no change", "least_change_taken_as_resolved": "4%"}, "mean coordination number": {"bar": "missed, with an error in a change of 13% (15% among films), against a bar of 10% and 69% for predicting no change", "least_change_taken_as_resolved": "17%"}}}, "atoms_in_the_cell": {"Mg": 6, "O": 64, "Si": 29}, "density_g_per_cm3": 2.312, "youngs_modulus_gpa": 65.991, "mean_coordination": 4.057, "mean_bond_length_angstrom": 1.693, "formation_energy_ev_per_atom": -2.954, "bulk_modulus_gpa": 38.204, "shear_modulus_gpa": 27.221, "failures": [], "structure_from_the_learned_potential": {"cubic_cell_side_angstrom": 11.281, "positions_angstrom": {"Mg": [[0.187, 0.28, 9.749], [10.522, 2.885, 8.818], [7.301, 10.817, 6.6], [6.866, 4.631, 4.738], [9.687, 8.965, 8.2], [7.457, 8.092, 5.881]], "O": [[8.57, 10.41, 2.63], [8.563, 1.098, 6.433], [10.701, 1.938, 10.658], [3.133, 9.399, 7.483], [3.609, 6.827, 8.184], [6.339, 2.099, 7.692], [6.751, 7.509, 0.73], [7.349, 3.259, 2.988], [7.695, 3.516, 5.934], [8.589, 10.598, 8.133], [1.71, 5.796, 10.262], [3.782, 8.796, 2.409], [7.436, 8.652, 9.673], [2.877, 4.596, 5.468], [10.762, 9.627, 9.807], [3.219, 6.524, 3.686], [1.907, 0.769, 9.076], [7.956, 5.476, 1.909], [5.146, 4.717, 3.93], [9.885, 8.262, 3.52], [0.535, 3.614, 4.822], [4.049, 9.269, 4.973], [7.942, 5.678, 10.603], [0.811, 3.867, 0.549], [10.2, 4.457, 10.177], [6.404, 9.221, 7.162], [6.002, 9.925, 3.179], [0.439, 8.384, 5.355], [10.651, 10.582, 4.309], [8.754, 5.467, 8.141], [9.523, 4.356, 3.723], [2.733, 6.955, 1.042], [5.137, 2.811, 1.479], [5.654, 5.16, 0.523], [5.349, 1.907, 4.063], [1.752, 2.574, 6.917], [9.146, 7.692, 6.907], [2.372, 8.316, 9.915], [5.667, 3.144, 10.116], [10.648, 10.287, 6.829], [6.934, 10.065, 0.642], [9.992, 7.142, 9.667], [8.716, 2.875, 8.394], [0.415, 7.782, 0.26], [7.721, 6.186, 5.574], [3.863, 2.35, 8.419], [9.506, 3.392, 1.285], [4.871, 8.844, 9.328], [10.237, 5.293, 6.095], [6.754, 0.927, 2.07], [3.382, 3.934, 11.159], [1.515, 3.388, 9.301], [1.282, 8.149, 2.907], [8.177, 9.722, 5.096], [1.765, 10.617, 5.621], [3.747, 0.013, 3.348], [2.725, 2.165, 4.507], [4.757, 6.311, 5.925], [5.134, 4.536, 7.904], [0.148, 6.098, 3.928], [10.745, 1.132, 8.113], [4.107, 0.345, 5.934], [9.138, 8.592, 0.38], [6.196, 6.892, 8.11]], "Si": [[3.967, 1.16, 4.488], [4.404, 9.813, 3.465], [6.249, 8.46, 8.57], [4.906, 6.079, 7.523], [8.94, 6.106, 6.658], [0.091, 7.701, 3.907], [10.611, 3.335, 0.115], [7.863, 2.54, 7.13], [6.088, 2.266, 2.656], [5.298, 3.029, 8.527], [3.271, 10.198, 6.084], [3.448, 8.364, 8.708], [9.655, 0.266, 7.4], [2.752, 7.556, 2.547], [9.282, 9.752, 3.917], [7.05, 10.647, 2.149], [1.983, 3.246, 5.464], [8.634, 4.098, 2.427], [4.957, 3.741, 0.167], [10.762, 4.816, 4.651], [1.89, 4.238, 10.656], [7.052, 5.93, 0.636], [9.22, 5.676, 9.645], [4.009, 5.497, 4.685], [2.272, 2.15, 8.427], [1.841, 7.22, 11.004], [0.286, 9.996, 5.526], [7.557, 8.722, 0.023], [10.436, 8.348, 10.726]]}}, "structure_relaxed_by_dft": {"cubic_cell_side_angstrom": 11.254, "positions_angstrom": {"Mg": [[0.181, 0.272, 9.74], [10.519, 2.884, 8.793], [7.272, 10.814, 6.59], [6.822, 4.632, 4.731], [9.646, 8.945, 8.187], [7.435, 8.091, 5.835]], "O": [[8.571, 10.386, 2.605], [8.558, 1.109, 6.402], [10.667, 1.935, 10.63], [3.132, 9.365, 7.467], [3.603, 6.799, 8.175], [6.337, 2.083, 7.669], [6.708, 7.511, 0.723], [7.318, 3.281, 2.991], [7.68, 3.524, 5.917], [8.566, 10.588, 8.116], [1.698, 5.773, 10.217], [3.78, 8.768, 2.391], [7.434, 8.632, 9.637], [2.863, 4.581, 5.474], [10.727, 9.602, 9.789], [3.195, 6.514, 3.69], [1.912, 0.729, 9.062], [7.931, 5.498, 1.919], [5.112, 4.694, 3.907], [9.858, 8.235, 3.526], [0.525, 3.589, 4.825], [4.061, 9.24, 4.958], [7.914, 5.668, 10.582], [0.793, 3.867, 0.554], [10.173, 4.452, 10.14], [6.385, 9.205, 7.134], [6.005, 9.899, 3.154], [0.452, 8.357, 5.351], [10.648, 10.559, 4.286], [8.706, 5.456, 8.109], [9.508, 4.351, 3.712], [2.721, 6.911, 1.041], [5.107, 2.793, 1.484], [5.633, 5.147, 0.53], [5.351, 1.901, 4.077], [1.751, 2.55, 6.909], [9.104, 7.688, 6.885], [2.363, 8.293, 9.902], [5.661, 3.13, 10.101], [10.623, 10.262, 6.81], [6.925, 10.072, 0.615], [9.96, 7.125, 9.632], [8.709, 2.876, 8.372], [0.401, 7.739, 0.269], [7.695, 6.182, 5.535], [3.862, 2.323, 8.403], [9.45, 3.402, 1.268], [4.866, 8.819, 9.316], [10.213, 5.295, 6.084], [6.76, 0.945, 2.079], [3.367, 3.918, 11.137], [1.51, 3.354, 9.283], [1.277, 8.149, 2.893], [8.161, 9.729, 5.081], [1.777, 10.592, 5.606], [3.743, 0.01, 3.34], [2.723, 2.155, 4.5], [4.753, 6.287, 5.909], [5.123, 4.512, 7.888], [0.166, 6.077, 3.915], [10.735, 1.134, 8.091], [4.12, 0.338, 5.93], [9.107, 8.549, 0.39], [6.189, 6.87, 8.094]], "Si": [[3.967, 1.152, 4.485], [4.41, 9.784, 3.444], [6.24, 8.442, 8.543], [4.899, 6.057, 7.508], [8.905, 6.102, 6.633], [0.099, 7.681, 3.901], [10.567, 3.332, 0.112], [7.857, 2.539, 7.106], [6.071, 2.272, 2.664], [5.294, 3.007, 8.51], [3.279, 10.164, 6.073], [3.442, 8.338, 8.699], [9.639, 0.273, 7.378], [2.742, 7.536, 2.538], [9.269, 9.737, 3.903], [7.051, 10.636, 2.129], [1.975, 3.228, 5.461], [8.604, 4.112, 2.426], [4.941, 3.726, 0.174], [10.741, 4.805, 4.646], [1.877, 4.22, 10.631], [7.023, 5.934, 0.639], [9.181, 5.662, 9.61], [3.984, 5.48, 4.676], [2.273, 2.112, 8.414], [1.829, 7.188, 10.978], [0.296, 9.972, 5.515], [7.534, 8.712, 0.014], [10.405, 8.32, 10.704]]}}, "run_times": ["melt and quench on the learned potential PET-MAD-S 1.6 (with VASP's single points, to correct its pressure), 6 runs (99 to 101 atoms): 4,649 to 6,732 s each on 4 vCPUs (AMD EPYC).", "r²SCAN+rVV10 relaxation in VASP, 6 runs (99 to 101 atoms): 241 to 576 s each on 16 vCPUs (AMD EPYC, Intel Xeon).", "r²SCAN response to a field in VASP, 4 runs (99 to 101 atoms): 659 to 1,936 s each on 16 vCPUs (AMD EPYC, Intel Xeon).", "r²SCAN response to a field in VASP (again, by damped steps, as the Born charges had missed their sum rule), 3 runs (99 to 101 atoms): 1,239 to 2,144 s each on 16 vCPUs (AMD EPYC).", "r²SCAN+rVV10 force constants in VASP, 4 runs (99 to 101 atoms): 492 to 741 s each on 16 vCPUs (AMD EPYC).", "r²SCAN+rVV10 elastic constants in VASP, 6 runs (99 to 101 atoms): 661 to 1,291 s each on 16 vCPUs (AMD EPYC, Intel Xeon).", "HSE06 levels in VASP, 4 runs (99 to 101 atoms): 116 to 152 s each on 16 vCPUs (AMD EPYC).", "r²SCAN optical spectrum in VASP, 4 runs (99 to 101 atoms): 326 to 688 s each on 16 vCPUs (AMD EPYC, Intel Xeon)."]}